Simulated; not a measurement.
{"formula": "InNb4Te8", "space_group": "Imm2", "property": "band gap and magnetic moments under pressure", "method": {"name": "r²SCAN+rVV10, from cells of slightly less and more volume with the shape and atoms relaxed, at 0 K", "program": "dft", "known_error": "In our tests of r²SCAN on nine mostly stiff crystals without moments, the gap's dE/d ln V was on average 1.0 eV from the measured one and its dE/dP 7 meV per GPa, though a soft crystal's error per GPa can be many times that, and those tests say nothing of a magnet's slopes."}, "notes": ["The slopes leave out spin–orbit coupling, which can change them.", "The remaining notes are on the crystal's structure and ground state.", "r²SCAN+rVV10 can choose the wrong magnetic order, or give one to a crystal that really has none."], "caution": "Some of these results are doubtful; see the notes after them.", "structure": {"cell": {"a": 7.908, "b": 8.123, "c": 11.311}, "sites": [["In", "2a", 0, 0, 0], ["Nb", "4c", 0.1903, 0, 0.4118], ["Nb", "4d", 0, 0.2103, 0.6073], ["Te", "4c", 0.2638, 0, 0.6485], ["Te", "4c", 0.2754, 0, 0.1502], ["Te", "4d", 0, 0.2753, 0.3727], ["Te", "4d", 0, 0.2856, 0.8697]], "relaxed_in": "r²SCAN+rVV10", "starting_structure": "a guess, made by putting other elements into another crystal's structure, and relaxing or resizing it with learned potentials"}, "values": {"gap_slope_with_pressure_meV_per_GPa": -21.4, "gap_slope_with_log_volume_eV": 1.28, "least_direct_gap_slope_with_log_volume_eV": 1.13, "log_moment_slope_with_log_volume": 3.98, "hydrostatic_bulk_modulus_GPa": 59.5}, "ground_state": {"method": "r²SCAN+rVV10", "program": "dft", "energy_above_hull_meV_per_atom": 0, "band_gap_eV": 0.18, "band_gap_with_spin_orbit_eV": 0.17, "magnetic_order": "ferromagnetic"}, "notes_on_the_results": {"notes": ["With 1% less and more volume (steps of 0.01 in ln V), and the shape and atoms relaxed, in the same magnetic order, the pressure changes by +0.61 and −0.58 GPa, which is a bulk modulus of 59.5 GPa. Each 1% of volume changes a by 0.37%, b by 0.30% and c by 0.33%.", "The r²SCAN+rVV10 gap changes by −13 meV when squeezed and by +13 meV when stretched, so dE/d ln V is 1.28 eV and dE/dP is −21.4 meV per GPa.", "The least direct gap changes by −11 meV when squeezed and by +11 meV when stretched, so its dE/d ln V is 1.13 eV and its dE/dP is −19.0 meV per GPa.", "The integral of the spin density's size, which is 0.13 μB per atom, changes by −3.83% when squeezed and by +4.13% when stretched, so d ln m/d ln V is 3.98. The net moment doesn't change.", "In this method a strain lowers the structure's energy, so it is mechanically unstable, and these results are for it with its symmetry kept.", "The remaining notes are on the crystal's structure and ground state.", "The crystal's relaxation began in space group F-43m with 13 atoms in the primitive cell, and didn't keep that symmetry.", "Calculated moments can open a gap as narrow as this crystal's in one that is really a metal, as r²SCAN's do in TaSe₂, though a real gap may also be wider."]}, "run_times": {"this_property": ["r²SCAN+rVV10 relaxation in a fixed cell, 6 runs (13 atoms, 5×5×5 k-mesh, spin-polarised): from 30 s (1 step) to 92 s (6 steps) on 16 vCPUs (AMD EPYC), summing to 6.5 min.", "r²SCAN+rVV10 single point with band energies, 3 runs (13 atoms, 5×5×5 k-mesh, spin-polarised): from 41 s (bands at 95 k-points) to 42 s (bands at 78 k-points) on 16 vCPUs (AMD EPYC), summing to 2.1 min.", "Together these used 2.3 vCPU-hours."]}}